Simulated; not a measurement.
{"formula": "CsHgZnF6", "space_group": "Imma", "property": "Bader charges", "method": {"name": "r²SCAN, with Bader's analysis of the density", "program": "our DFT code", "known_error": "In our tests on over 100 crystals, our DFT code's and VASP's mean charges of an element differed by 0.01 e in the median, and by about 0.3 e at most, in perchlorates, where our DFT code's match a calculation with all the electrons."}, "notes": ["Sites are numbered by element in the order of the structure's list, and are given only where an element's atoms differ by 0.05 e or more.", "A Bader charge is not an oxidation state: in a salt it's usually smaller, and in an alloy it also counts how the atoms share the space.", "Our own script averages the atoms' charges, and gives any maximum of the density on a bond between two like atoms of a non-metal or metalloid to those atoms.", "Electrons between the atoms, as in an electride, count as an atom's unless the density has a maximum there.", "The values leave out spin–orbit coupling.", "The remaining notes are on the crystal's structure and ground state.", "Without a U, r²SCAN can turn an insulating oxide or halide with moments into a metal.", "r²SCAN can give a metal moments that are too large, or that the real one lacks, and can choose the wrong order."], "caution": "The crystal's structure or ground state is in some doubt; see the notes after the results.", "values": {"mean_charges_e": {"Cs": 0.95, "Hg": 1.52, "Zn": 1.62, "F": -0.68}, "charges_of_unlike_sites_e": {"F1": -0.73, "F2": -0.65, "F3": -0.68}, "mean_basin_volumes_Å3": {"Cs": 39.1, "Hg": 16.6, "Zn": 7.8, "F": 15.4}}, "structure": {"cell": {"a": 7.533, "b": 7.9, "c": 10.608}, "sites": [["Cs", "4e", 0, 0.25, 0.595], ["Hg", "4a", 0, 0, 0], ["Zn", "4c", 0.25, 0.25, 0.25], ["F", "4e", 0, 0.25, 0.2894], ["F", "4e", 0, 0.25, 0.9005], ["F", "16j", 0.2236, 0.0712, 0.1196]], "relaxed_in": "r²SCAN", "starting_structure": "a calculated one from the Alexandria database"}, "ground_state": {"method": "r²SCAN", "program": "our DFT code", "energy_above_hull_meV_per_atom": 18, "magnetic_order": "ferromagnetic", "kind_of_order_is_decided_in_this_method": false}, "notes_on_the_results": {"notes": ["The remaining notes are on the crystal's structure and ground state.", "The magnetic order is undecided, since the lowest states are too close to rank with confidence."]}, "run_times": {"this_property": ["Our DFT code, r²SCAN single point with Bader charges (18 atoms, 300 k-points, spin-polarised): 43 s on 16 vCPUs (AMD EPYC)."]}}